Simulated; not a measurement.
{"formula": "Cu2SnS3", "space_group": "Cc", "property": "the optical frequencies, with the atoms that move in each", "method": {"name": "lattice dynamics at Γ, starting from the crystal as relaxed in r²SCAN0", "program": "our DFT code", "as_run": ["Our DFT code calculated the vibrations at Γ by perturbation theory in r²SCAN0, for the relaxed crystal. The force constants come from a coarser k-mesh than usual, on which soft polar vibrations come out too soft."], "in_general": "The harmonic frequencies at the zone centre of the primitive cell are calculated in the ground state's own method and magnetic order, for a metal or an insulator. They leave out the longitudinal shift, anharmonicity and the rest of the zone, so they can't show that a crystal is stable. Against 15 or more crystals' measurements, r²SCAN's and HSE06's highest frequency was typically 2 or 3% off, more if soft. Our DFT code gives the force constants, or VASP the forces on displaced atoms, from which our own scripts take them. The scripts impose the crystal's symmetry and the acoustic sum rule, and find the modes."}, "caution": "Some of these results are doubtful; see the notes after them.", "values": {"lowest_optical_vibration_at_Γ_in_cm⁻¹": null, "highest_vibration_at_Γ_without_the_longitudinal_shift_in_cm⁻¹": null}, "structure": {"cell": {"a": 6.645, "b": 11.526, "c": 6.659, "beta": 109.42}, "sites": [["Cu", "4a", 0, 0.0829, 0], ["Cu", "4a", 0.0128, 0.2482, 0.4994], ["Sn", "4a", 0.0257, 0.408, 0.0182], ["S", "4a", 0.3794, 0.0857, 0.1252], ["S", "4a", 0.3809, 0.256, 0.6333], ["S", "4a", 0.4024, 0.4153, 0.1328]], "relaxed_in": "r²SCAN0", "starting_structure": "a measured one from the Crystallography Open Database"}, "notes_on_the_results": {"notes": ["Our DFT code calculated the vibrations at Γ by perturbation theory in r²SCAN0, for the relaxed crystal. The force constants come from a coarser k-mesh than usual, on which soft polar vibrations come out too soft.", "This tool's values are printed only as calculated, and are too unsure to count as results. It has a soft vibration that may be polar, which may need a finer k-mesh than is used for a cell of this size.", "Optical vibrations at Γ in cm⁻¹, each with the element that has the largest share of its kinetic energy: 57 (61% Cu), 59 (62% Cu), 65 (79% Cu), 72 (66% Cu), 77 (79% Cu), 79 (59% Cu), 87 (66% Cu), 88 (67% Cu), 96 (53% Cu), 97 (57% Cu), 121 (56% Cu), 132 (55% Cu), 141 (78% Cu), 143 (82% Cu), 150 (53% Cu), 217 (87% S), 220 (86% S), 236 (73% S), 248 (79% S), 252 (79% S), 270 (93% S), 271 (81% S), 271 (95% S), 279 (86% S), 298 (94% S), 299 (88% S), 318 (86% S), 323 (91% S), 332 (95% S), 368 (90% S), 370 (88% S), 385 (79% S), 387 (79% S). In a polar crystal these are the transverse frequencies.", "Each element's frequency in cm⁻¹, if one of its atoms moved in every primitive cell, all in step, with the other atoms held, as a root mean square over sites and directions: Cu 121, Sn 178 and S 282. The root mean square of all the frequencies at Γ, with the three acoustic ones as zero, is 223 cm⁻¹."]}, "run_times": {"this_calculation": ["Our DFT code, r²SCAN0 DFPT Γ-point phonons with their ground state (12 atoms, 3×3×3 k-mesh): 60 min on 16 vCPUs (Intel Xeon)."]}}